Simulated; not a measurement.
{"formula": "MgSiP2", "space_group": "I-42d", "property": "point defect", "of": {"defect": "Si on Mg's site"}, "method": {"name": "r²SCAN supercell at one k-point, searched from several starting structures in PBEsol, corrected for its size, and set against HSE06's band edges", "program": "VASP 6.6.1, with our DFT code for the band edges and the permittivity, and pydefect 0.10.1 for the correction", "known_error": "This sort of defect wasn't checked systematically, but donors' levels deeper than 0.1 eV were 0.4 eV from measured ones on average, and anion vacancies' 0.6 eV; formation energies were 0.5 eV off for Schottky and Frenkel pairs, nearly all in halides, and a like calculation of neutral oxygen vacancies was 0.8 eV off."}, "notes": ["Charges from +2 to 0 were calculated, in a supercell of 48 atoms whose images lie 10.4 Å apart. There, at one mean-value k-point, away from Γ, VASP relaxed nine defect structures with PBEsol, and then, with r²SCAN, the best at each charge that the defect held. A relaxation stops, often at its first step in the second functional, once it is predicted to gain under 4 meV more in the first or 8 meV in the second, and that gain is counted. One that runs out of steps may have up to 50 meV left. The size correction (after Kumagai and Oba) uses a static permittivity of 10.0 to 10.4 by axis.", "Only the nearest neighbours are listed, so longer bonds may be left out.", "The remaining notes are on the crystal's structure and ground state.", "The gap in r²SCAN is typically 20 to 30% too narrow, by our tests."], "caution": "Some of these results are doubtful; see the notes after them.", "values": {"host_band_gap_eV": 2.0, "stable_charges": [2, 1, 0], "further_charges_may_be_stable": true, "transition_levels": [{"charges": "+2/+1", "above_valence_band_eV": 1.27, "below_conduction_band_eV": 0.73}, {"charges": "+1/0", "above_valence_band_eV": 1.64, "below_conduction_band_eV": 0.36}], "formation_energy_with_fermi_level_at_valence_band_top_eV": {"+2": -1.17, "+1": 0.1, "0": 1.75}, "formation_energy_with_fermi_level_in_mid_gap_eV": 0.83, "growth_for_these_energies": {"favours_the_defect": "most", "chemical_potentials_from_elements_at_0_K_eV": {"Si": 0.0, "Mg": -1.38}, "in_equilibrium_with": ["solid SiP from the Materials Project"]}, "opposite_growth": {"chemical_potentials_from_elements_at_0_K_eV": {"Si": -0.48, "Mg": -1.25}, "in_equilibrium_with": ["solid Mg₃P₂ from the Materials Project", "solid MgP₄ from the Materials Project"], "adds_to_formation_energy_eV": 0.62}, "unpaired_electrons": {"+2": 0, "+1": 1, "0": 0}, "capture_of_a_carrier": {"charge_before": 1, "captures": "hole", "zero_phonon_line_eV": 1.27, "relaxation_energy_eV": 0.36, "mean_phonon_energy_meV": 36, "huang_rhys_factor": 9.8, "classical_barrier_to_nonradiative_capture_eV": 0.59, "emission_peak_if_radiative_eV": 0.91, "emission_width_at_300_K_eV": 0.34}}, "structure": {"cell": {"a": 5.722, "c": 10.192}, "sites": [["Mg", "4a", 0, 0, 0], ["Si", "4b", 0, 0, 0.5], ["P", "8d", 0.2927, 0.25, 0.125]], "relaxed_in": "r²SCAN", "starting_structure": "a calculated one from the Open Quantum Materials Database"}, "ground_state": {"method": "r²SCAN", "program": "our DFT code", "energy_above_hull_meV_per_atom": 0, "magnetic_order": "none"}, "notes_on_the_results": {"notes": ["Aligned by the mean electrostatic potential, HSE06's valence-band top lies 0.31 eV below r²SCAN's, and its conduction-band bottom 0.06 eV above r²SCAN's, whose gap is 1.62 eV with the supercell's settings. Unless it is said below, a deep level stays put while those edges move, so its depth changes by that edge's shift.", "At a charge of +2, it has 4 P at 2.35 Å, where Mg had 4 P at 2.54 Å. At a charge of +1, with one unpaired electron and 62% of the atoms' spin on one Si and two P, it has 4 P at 2.37 Å, where Mg had 4 P at 2.54 Å. At a charge of 0, it has 4 P at 2.38 to 2.44 Å, where Mg had 4 P at 2.54 Å, and lies 0.3 Å off the site.", "At a charge of +1 the defect can capture a hole from the valence-band top, which frees 1.27 eV. The atoms then move, by 2.4 amu^½ Å in mass-weighted distance, and give 0.36 eV to phonons, so the emission peaks at 0.91 eV. Of that relaxation, 0.06 eV is the correction for the cell's size, mostly for the ions' polarisation beyond it. The motion and its forces are only those within the cell. By the forces that set off that motion, the phonons' mean energy is 36 meV, and so the Huang–Rhys factor is 9.8. That makes the band 0.27 eV wide at half its height in the cold, and 0.34 eV at 300 K. The two states' parabolas cross 0.59 eV up, which is the classical barrier to capture without light. Any error in HSE06's gap passes into these energies. Stiff modes rule the phonons' mean energy, so the Huang–Rhys factor is a lower bound. In our tests in GaN, this method's emission peaks were 0.15 to 0.9 eV too low.", "No run was made at a negative charge, since the search stops where PBEsol shows no level of the defect's own for more electrons, so such a state isn't ruled out.", "With the Fermi level less than 0.58 eV above the valence-band top its energy is below zero, so it would form until it had pushed the Fermi level back."]}, "run_times": {"this_property": ["Our DFT code, r²SCAN single point (8 atoms, 75 k-points): 5 s on 4 vCPUs (AMD EPYC).", "Our DFT code, HSE06 single point with band energies (8 atoms, 75 k-points, bands at 4 k-points): 31 s on 16 vCPUs (AMD EPYC).", "Our DFT code, r²SCAN single point with band energies (8 atoms, 5×5×5 k-mesh, bands at 4 k-points): 7 s on 4 vCPUs (AMD EPYC).", "Our DFT code, r²SCAN DFPT Γ-point phonons, permittivity and Born charges with their ground state (8 atoms, 5×5×5 k-mesh, 5×5×5 k-mesh for the density and further k-points of its own for the field's response): 1.8 min on 4 vCPUs (Intel Xeon).", "pydefect, finite-size charge corrections, 8 runs: 2 s each on 4 vCPUs (AMD EPYC), summing to 16 s.", "Its runs, timed or not, include those on the perfect crystal, and any on an element, but not those behind its hull of competing phases."]}}